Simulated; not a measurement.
{"formula": "TiRu7O16", "space_group": "Immm", "property": "thermal expansion", "method": {"name": "the quasi-harmonic approximation to first order (Grüneisen's relation), by finite displacements in r²SCAN", "program": "The DFT code for the forces and stresses, with our own scripts for the phonons and their sums", "known_error": "In our test of r²SCAN on 24 metals, mostly elements, which left out unsettled results, the mean coefficient near 300 K was typically 10% from the measured one, and nine in ten were within 27%."}, "notes": ["Wavevectors q are in the reciprocal axes of the conventional cell.", "The remaining notes are on the crystal's structure and ground state.", "Without a U, r²SCAN can turn an insulating oxide or halide with moments into a metal.", "r²SCAN can give a metal moments that are too large, or that the real one lacks, and can choose the wrong order."], "caution": "Some of these results are doubtful; see the notes after them.", "structure": {"cell": {"a": 6.401, "b": 6.406, "c": 12.325}, "sites": [["Ti", "2a", 0, 0, 0], ["Ru", "2c", 0.5, 0.5, 0], ["Ru", "4i", 0, 0, 0.2483], ["Ru", "4j", 0.5, 0, 0.126], ["Ru", "4j", 0.5, 0, 0.3744], ["O", "4e", 0.3061, 0, 0], ["O", "4f", 0.1958, 0.5, 0], ["O", "8l", 0, 0.1962, 0.374], ["O", "8l", 0, 0.1973, 0.1222], ["O", "8m", 0.3018, 0, 0.2499]], "relaxed_in": "r²SCAN", "starting_structure": "an ordered model of a disordered alloy, made by putting other elements into a structure from the Materials Project or the Crystallography Open Database and relaxing it with the learned potential PET-OMat"}, "values": {"mean_linear_expansion_at_300_K_1e-6_per_K": null}, "ground_state": {"method": "r²SCAN", "program": "dft", "energy_above_hull_meV_per_atom": 22, "magnetic_order": "ferrimagnetic"}, "notes_on_the_results": {"notes": ["The expansion isn't settled, since its modes vary too much over the zone: a set of wavevectors and a finer one give mean linear coefficients of 4.8 and 4.7 × 10⁻⁶/K, and differ by up to 3.8 along an axis. Also, its modes vary so much over the zone that these wavevectors don't stand for them, to judge by the learned potential PET-OMat, on a structure that the potential relaxed and DFT didn't. The numbers that follow may be far off, and aren't counted as results. The phonons are frozen waves at 4 special wavevectors, in supercells of up to 48 atoms, with the crystal pulled and pushed by up to 0.8%. As a check, a set that samples the zone more coarsely (one special wavevector, in a supercell of 48 atoms) gives a mean coefficient of 4.8 × 10⁻⁶/K and a mean Grüneisen parameter of 1.23. Along an axis the two sets' coefficients differ by up to 3.8 × 10⁻⁶/K. Both sets were chosen from the lattice alone, since none of the learned potentials could guide the choice.", "At 300 K the mean linear coefficient is 4.7 × 10⁻⁶/K: 9.8 along a, 13.7 along b and −9.5 along c. The mean coefficient is 1.3 at 100 K, 3.3 at 200 K, 5.5 at 400 K, 5.9 at 500 K, 6.3 at 700 K and 6.5 at 1000 K, and averages 6.1 from 300 to 1000 K. By 1300 K its length along an axis has changed by over 1.7%, beyond which this first-order theory isn't trusted. At face value, and if the crystal stays solid, it gives 6.6 at 1300 K. The modes and the stiffness are kept as at 0 K, so above 300 K a real crystal's coefficient usually rises further than these do.", "At 300 K the coefficient is the mean Grüneisen parameter, 1.21, times the heat capacity, 2.94 J/(K cm³), over three times the bulk modulus, 251.9 GPa by Reuss's bound, all at the volume that zero-point motion gives at 0 K. The first two multiply to the thermal pressure coefficient, by which the pressure rises at fixed volume: 3.55 MPa/K. The full quasi-harmonic approximation, which lets the crystal soften as it swells, gives 5.0 × 10⁻⁶/K, which is no surer. Here the full approximation takes each frequency as a straight line in the strain. In our test on seven cubic crystals, a fifth to a third of its rise over the first-order value came from that simplification.", "The lowest third of the modes, at 192 cm⁻¹ on average and with 65% of their kinetic energy on Ru, have a Grüneisen parameter of 1.04, and add 1.7 × 10⁻⁶/K to the mean coefficient. For the middle third (381 cm⁻¹, 79% on O) those are 1.00 and 1.3, and for the highest (589 cm⁻¹, 95% on O) 1.87 and 1.7. In the coarser set of wavevectors the parameters differ from these by up to 0.06, and the frequencies by up to 1%. Modes with a negative Grüneisen parameter cancel 4% of what the rest adds. In the coarser set that share is 4%.", "If the cell were held, the thermal pressure would grow by 3.19 along a, 5.17 along b and 0.75 along c, in MPa/K. The compliances that turn that into strain, at the volume of 0 K, are S₁₁ = 2.73, S₂₂ = 2.59, S₃₃ = 3.67, S₁₂ = 0.44, S₁₃ = −1.52 and S₂₃ = −1.43 per TPa.", "Zero-point motion changes the static crystal's volume by +0.64%, and warming to 300 K by a further +0.21%, which makes 10.62 Å³ per atom. That takes the bulk modulus from the static crystal's 258.2 GPa to 250.1. The heat capacity at 300 K is 18.8 J/(K·mol of atoms) at constant volume, and 18.9 at constant pressure. Of each, 0.3 is the electrons'.", "The calculated modes' frequencies follow, in cm⁻¹ at the volume of 0 K, with each one's Grüneisen parameter under an even pressure in brackets. At the zone-boundary point q = (0, 0, 1), which stands for 25.0% of the zone: 82 (−1.34), 93 (−1.93), 100 (0.86), 115 (0.45), 116 (0.22), 123 (0.77), 125 (−0.38), 139 (0.55), 168 (0.88), 191 (1.98), 197 (0.14), 199 (1.32), 222 (1.07), 227 (1.35), 236 (0.94), 236 (1.65), 237 (−1.10), 247 (−0.86), 253 (2.11), 263 (1.51), 269 (1.13), 270 (1.76), 273 (1.63), 275 (1.34), 277 (1.67), 290 (2.95), 295 (0.88), 297 (−0.22), 301 (1.10), 303 (−0.24), 316 (0.18), 319 (0.04), 330 (0.48), 331 (0.16), 350 (0.58), 353 (0.25), 386 (0.33), 392 (0.41), 396 (1.39), 404 (1.39), 419 (1.15), 432 (2.15), 447 (1.98), 465 (1.92), 465 (1.50), 477 (2.13), 484 (1.55), 487 (2.05), 490 (1.45), 506 (1.48), 511 (1.62), 513 (1.39), 515 (1.38), 530 (1.49), 530 (1.60), 534 (1.44), 553 (1.79), 570 (2.32), 596 (2.49), 608 (2.15), 609 (1.99), 615 (2.04), 615 (2.09), 619 (2.27), 625 (2.02), 632 (2.14), 637 (2.06), 641 (1.94), 653 (1.77), 654 (1.91), 671 (1.92), 708 (1.73). At q = (0, 1/2, 1/2), which stands for 25.0% of the zone: 46 (9.13), 84 (−1.04), 86 (−0.93), 116 (0.55), 131 (1.15), 165 (0.89), 166 (0.87), 172 (0.45), 176 (0.96), 177 (1.18), 179 (0.77), 204 (1.11), 211 (1.44), 216 (1.16), 221 (−0.62), 222 (−0.60), 230 (1.20), 235 (0.78), 241 (1.22), 248 (0.81), 258 (1.77), 259 (1.91), 285 (0.34), 287 (0.31), 288 (0.72), 298 (0.91), 298 (2.27), 316 (0.03), 318 (1.41), 325 (1.05), 327 (0.16), 330 (0.21), 331 (1.51), 341 (0.09), 361 (0.51), 364 (0.99), 384 (0.54), 395 (0.70), 396 (0.77), 400 (0.58), 425 (1.59), 443 (1.48), 458 (1.60), 468 (1.80), 478 (1.85), 480 (1.99), 488 (1.81), 490 (1.84), 498 (1.50), 506 (1.79), 511 (1.47), 512 (1.72), 517 (1.61), 522 (1.41), 532 (1.61), 542 (1.53), 560 (1.62), 571 (2.51), 581 (2.72), 591 (2.19), 601 (2.13), 620 (2.26), 622 (2.00), 628 (1.87), 633 (1.92), 634 (2.07), 635 (2.12), 636 (2.02), 641 (1.89), 648 (1.85), 672 (1.87), 703 (1.76). At q = (1/2, 0, 1/2), which stands for 25.0% of the zone: 75 (−0.26), 83 (−1.03), 106 (2.19), 106 (2.28), 123 (2.52), 134 (0.27), 147 (1.10), 168 (1.34), 173 (0.60), 177 (0.91), 201 (0.99), 204 (1.22), 211 (1.44), 212 (1.27), 220 (−0.75), 221 (−0.26), 225 (0.37), 228 (1.25), 235 (2.22), 240 (0.82), 259 (0.47), 266 (1.65), 270 (1.51), 280 (0.62), 284 (3.09), 298 (1.12), 301 (−0.07), 312 (1.76), 314 (0.21), 320 (0.33), 324 (1.37), 329 (0.65), 330 (0.09), 345 (0.26), 359 (0.54), 361 (0.70), 384 (0.64), 393 (0.64), 398 (0.52), 408 (0.69), 409 (1.61), 433 (1.64), 459 (1.73), 460 (1.77), 477 (1.94), 483 (1.68), 486 (1.80), 495 (1.75), 495 (1.70), 498 (1.57), 502 (1.86), 513 (1.67), 517 (1.63), 524 (1.74), 528 (1.37), 533 (1.58), 550 (1.36), 571 (2.37), 578 (2.66), 600 (2.35), 606 (2.00), 613 (2.12), 618 (2.06), 618 (1.89), 619 (2.19), 635 (2.14), 650 (1.89), 651 (2.04), 652 (1.90), 654 (1.80), 669 (1.71), 712 (1.66). At q = (1/2, 1/2, 0), which stands for 25.0% of the zone: 45 (8.69), 106 (3.18), 120 (0.67), 136 (0.31), 137 (0.06), 147 (0.59), 149 (1.38), 160 (0.88), 177 (1.31), 177 (0.88), 188 (1.36), 204 (0.69), 205 (0.99), 207 (1.29), 208 (0.95), 211 (1.05), 221 (1.50), 234 (1.32), 254 (1.73), 267 (0.50), 273 (1.46), 274 (0.88), 278 (0.39), 282 (0.25), 286 (0.25), 289 (0.10), 291 (1.20), 295 (2.13), 302 (0.26), 311 (2.06), 313 (0.01), 333 (0.91), 344 (0.44), 345 (1.02), 372 (0.33), 375 (0.43), 385 (0.62), 387 (0.90), 391 (0.62), 397 (0.50), 424 (1.61), 453 (1.40), 459 (1.59), 469 (2.00), 481 (2.33), 482 (1.77), 487 (1.61), 507 (1.56), 509 (1.51), 511 (1.45), 517 (1.61), 521 (1.32), 521 (1.82), 527 (1.63), 534 (1.55), 537 (1.56), 543 (1.51), 569 (2.76), 576 (2.48), 583 (2.29), 596 (2.36), 603 (2.31), 616 (2.26), 617 (2.21), 636 (1.82), 637 (1.93), 647 (1.90), 649 (1.69), 657 (2.01), 658 (1.85), 660 (1.77), 699 (1.73).", "In DFT the crystal has no imaginary mode at the wavevectors that were calculated for these numbers, at the volume that it has at rest. The electrons are smeared by 0.25 eV, which can hide an instability that comes from states near the Fermi level. The crystal is stable throughout the zone in the learned potential PET-OMat, on a structure that the potential relaxed and DFT didn't. In a metal the axes are much less sure than their mean. Left out are defects, melting and other changes of phase, and any anharmonicity beyond the modes' shift with strain. The spins are held in their order of 0 K at every temperature, so the change of volume as that order is lost, as in Invar, is left out too, as is their heat capacity. Heat's excitation of an ion's low-lying d or f levels isn't calculated, so where such levels are unequally filled the axes can be far off.", "In its harmonic spectrum, by frozen waves, a mode at Γ or on the zone's boundary is too soft, beside the calculation's noise, to be sure of its frequency or that it's real.", "The remaining notes are on the crystal's structure and ground state.", "The ground state leaves out spin–orbit coupling, which is strong on Ru, and can change or remove the moments, and with them the order and any gap."]}, "run_times": {"this_property": ["The learned potential PET-OMat, relaxation, and quasi-harmonic phonons in supercells (24-atom unit cell): 5.9 min on 4 vCPUs (AMD EPYC).", "r²SCAN single point, 512 runs (spin-polarised): from 19 s (24 atoms, 147 k-points) to 3.3 min (48 atoms, 60 k-points) on 16 vCPUs (AMD EPYC), summing to 18 h.", "Together these used 294 vCPU-hours."]}}